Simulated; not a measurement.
{"material": "rutile TiO₂ with 1 Al for Ti and 1 Ta for Ti in 8 formula units, in the lowest arrangement found, as a (110) film clamped to the lattice of MoO₂", "wanted": "its permittivity, soft modes and gap, as a capacitor's dielectric", "series": ["rutile TiO₂ with 1 Al for Ti and 1 M for Ti in 8 formula units, in the lowest arrangement found, as a (110) film clamped to the lattice of MoO₂: M changes", "rutile TiO₂ with 1 Al for Ti in 8 formula units, made neutral, in the lowest arrangement found, as a (110) film clamped to the lattice of MoO₂: what makes it neutral changes", "rutile TiO₂ with 1 Al for Ti and 1 Ta for Ti in 8 formula units, in the lowest arrangement found, as a (110) film clamped to the lattice of an electrode: the electrode changes", "rutile TiO₂ with 1 Al for Ti and 1 Ta for Ti in 8 formula units, in the lowest arrangement found, as a (hkl) film clamped to the lattice of MoO₂: the film's plane changes"], "method": "Plane-wave PAW DFT in VASP 6.6.1 (a patched build, r10), at 0 K and without spin, in a neutral periodic cell, Ti₆AlTaO₁₆. It has a cutoff of 600 eV, mostly the GW potentials, a correction for Pulay stress, and 16 k-points, moved a quarter of a step off Γ. The learned potential PET-MAD relaxed all 4 distinct arrangements of the added and missing atoms, and the film keeps the stress-free cell's. It then searched for distortions from 33 shaken starts, and PBEsol relaxed its lowest 3 minima and went on from the lowest. As the cell repeats, its added Al and Ta atoms form endless rows of sites under 4.7 Å apart. Each functional relaxed the atoms and the lattice itself, and went on downhill wherever a vibration at Γ was unstable, alone or with a strain, whose stiffness was taken from the learned potential. So only distortions with this cell's period were tried. The film is a bulk cell with no surfaces, which can stretch and shear out of its plane. Its strain is counted from the stress-free cell's lattice in the same functional, with the shear that its dopants' order gives it, and is positive in tension. The electrode gives only its lattice, which is relaxed in that functional without spin, in a cell that lets its Mo atoms pair. The misfit is between the two crystals' lattices, each averaged to its ideal phase's symmetry. Force constants are by central differences: along all 69 directions in PBEsol, and along the soft and polar ones (11 in r²SCAN+rVV10 and 11 in the LDA) in the others, with PBEsol's between the rest. Optical permittivities and Born charges are by perturbation theory, which VASP doesn't have for meta-GGAs. So each permittivity that is labelled r²SCAN+rVV10 has that functional's structure and forces, but PBEsol's optical part and Born charges on that structure. For fields of 1 MV/cm, the atoms are relaxed at fixed strain under the field's forces on their zero-field Born charges, with the symmetry that the field leaves. Gaps are on a finer mesh through Γ. A hybrid's is for the r²SCAN+rVV10 structure, as PBEsol's gap there plus the hybrid's change from it on a coarse mesh. The dielectric-dependent hybrid is PBE0 with its share of exact exchange set to 1 over PBEsol's mean optical permittivity there.", "definitions": "Permittivities are relative and at fixed strain, for one domain with classical ions at 0 K, and have no part from moving walls, hopping defects or carriers. a, b and c are the conventional axes of the ideal rutile structure, as this cell deforms them. Where it shears them, values along a, b and c are along the three perpendicular directions that lie nearest to them. A mean is a third of the trace. A numerical range is for every force constant being 0.1 eV/Å² stiffer or softer, and a permittivity is given as over a value where a direction that carries a dipole is too flat to resolve. The permittivity between two fields is the change in electric displacement over the change in field, each applied to the relaxed cell. An axis's soft mode is the lowest transverse vibration that gives at least a tenth of the ions' permittivity along it, or else the one that gives most. Where several give about a tenth, a slight change in the forces can change which that is. Even with no strain, a film's plane can split equal vibrations, and so their share. A negative frequency is an imaginary one. A polar distortion is one that allows a polarisation which the ions on their ideal sites wouldn't, and may be only a dopant's off-centring. Shifts are from the nearest ideal sites, less the anions' mean shift. Their polarisation has no part from the electrons, and includes that of the atoms that move around a dopant or vacancy, which isn't ferroelectricity. Space groups hold within 0.012 Å, and coordinations are Hoppe's effective ones. A cell's framework is the bonds of the cations on Ti's sites, up to 1.3 times each one's mean length. The cell counts as its phase while it keeps most of the ideal framework's bonds, gains few others, and keeps roughly its shape, so it may be tilted, distorted, or rebuilt around a dopant.", "known_errors": ["Against measurements, where the first method is judged by marks that were set beforehand. In these checks alone, a cell with any polar distortion counts as having a 1/ε of 0, since none of the measured crystals is ferroelectric.", "1/ε of rutile, anatase, SnO₂ and GeO₂ at room temperature, in r²SCAN+rVV10, PBEsol and the LDA: 7 values are off by a mean 27%, 31% and 21%, or with signs −23%, −31% and −19% (mark 20%). That misses.", "1/ε of rutile, titanates and BaZrO₃ under 50 K, in r²SCAN+rVV10, PBEsol and the LDA: 6 values are off by a mean 32%, 49% and 31%, or with signs −27%, −49% and −2.7% (mark 20%). That misses.", "1/ε between undoped oxides or their axes, in r²SCAN+rVV10, PBEsol and the LDA: 20 changes are off by 23%, 24% and 26% of their mean size (mark 50%); the sign is right in 20, 20 and 20 of 20 (mark 80%). That passes. Scored again afterwards, with each polar cell's own permittivity: 20 changes are off by 24%, 26% and 26% of their mean size; the sign is right in 20, 19 and 20 of 20.", "1/ε with doping or alloying, in rutile, perovskites and MgO, where Al in rutile has only a sign, in r²SCAN+rVV10, PBEsol and the LDA: 7 changes are off by 132%, 122% and 136% of their mean size (mark 50%); the sign is right in 8, 5 and 7 of 10 (mark 80%). That misses. Scored again afterwards, with each polar cell's own permittivity: 7 changes are off by 62%, 72% and 63% of their mean size; the sign is right in 8, 6 and 7 of 10.", "Anatase's soft mode under strain, with no measurement on strained rutile, in r²SCAN+rVV10, PBEsol and the LDA: 3 changes are off by 113%, 121% and 62% of their mean size (mark 50%); the sign is right in 3, 3 and 3 of 3 (mark 100%). That misses.", "SrTiO₃'s permittivity between ±1 MV/cm at room temperature, from a fit that is probably extrapolated, and which of two directions in rutile a field lowers more, in r²SCAN+rVV10, PBEsol and the LDA: 1 value is off by 39%, 54% and 17%, or with signs 39%, 54% and 17% (mark 30%); the sign is right in 1, 1 and 1 of 1 (mark 100%). That misses.", "Undoped oxides' soft modes at room temperature, in r²SCAN+rVV10, PBEsol and the LDA: 11 values are off by a mean 17%, 27% and 15%, or with signs −14%, −27% and −9% (mark 15%). That misses.", "Lattice constants from rutile to RuO₂, IrO₂ and SnO₂, in r²SCAN+rVV10, PBEsol and the LDA: 6 changes are off by 10%, 17% and 16% of their mean size (mark 20%); the sign is right in 6, 6 and 6 of 6 (mark 100%). That passes.", "Undoped oxides' lattice constants at room temperature, in r²SCAN+rVV10, PBEsol and the LDA: 12 values are off by a mean 0.2%, 0.3% and 1.2%, or with signs −0.2%, −0.3% and −1.2% (mark 0.5%). That passes.", "Undoped oxides' optical permittivity, which for the first method is PBEsol's on its structure, in r²SCAN+rVV10, PBEsol and the LDA: 7 values are off by a mean 15%, 16% and 15%, or with signs 15%, 16% and 15% (mark 10%). That misses.", "Undoped oxides' gaps, mostly optical ones, in HSE06, the dielectric-dependent hybrid, r²SCAN+rVV10, PBEsol and the LDA: 18 values are off by a mean 8%, 6%, 29%, 42% and 40%, or with signs −2.6%, 3.0%, −29%, −42% and −40% (mark 10%); 11 changes are off by 38%, 20%, 38%, 48% and 43% of their mean size (mark 50%); the sign is right in 10, 11, 10, 9 and 10 of 11 (mark 80%). That passes.", "Undoped rutile TiO₂ is much too soft here. Its permittivity in r²SCAN+rVV10 is about 270 along a and 440 along c, against a measured 90 and 167 at room temperature, and 115 and 251 at 4 K (Samara and Peercy). So it probably turns polar too readily with strain or dopants. In PBEsol even the stress-free crystal distorts, by its vibration at (½, ½, ¼), which the real one doesn't.", "A ferroelectric cell's permittivity is that of one frozen domain. So a dopant or strain that makes it more polar can lower it here, and yet raise it at room temperature, by bringing the Curie point nearer. No such permittivity has a check against measurements.", "A finer k-mesh moved a soft mode's force constant by up to 0.1 eV/Å² in rutile, anatase and SrTiO₃, which is about 3% of a permittivity of 100, and 30% of one of 1,000. Equivalent axes can differ by as much. Four cases were repeated whole on finer meshes, which moved their gaps by under 1%.", "In the first 63 repeats in Quantum ESPRESSO, with other potentials, PBEsol's 1/ε differed by a median 3%. Soft crystals differed more: KTaO₃'s permittivity was about 330 here and 2,500 there, and BaO's 109 and 75.", "A doped cell is one arrangement, and not an average over them. So the arrangement, and the cell's shape, can decide the sign of a change, and of a trend with the share.", "The learned potential slightly favours polar forms. Of the first 135 cells that were searched again from another seed, two ended lower, by 1 and 4 meV per formula unit. "], "doubts": ["Some of these results are doubtful; see the notes after them."], "static_permittivity_normal_to_the_film": {"r²SCAN+rVV10": 79.3, "PBEsol": 115, "LDA": 70.3}, "static_permittivity_along_a_b_c": {"r²SCAN+rVV10": [58.9, 58.9, 61.4], "PBEsol": [77.2, 77.2, 73.1], "LDA": [55.0, 55.0, 70.1]}, "mean_static_permittivity": {"r²SCAN+rVV10": 59.7, "PBEsol": 75.8, "LDA": 60.0}, "principal_static_permittivities": {"r²SCAN+rVV10": [38.0, 61.8, 79.3], "PBEsol": [39.3, 73.6, 115], "LDA": [39.2, 70.3, 70.5]}, "optical_permittivity_along_a_b_c": {"PBEsol on the r²SCAN+rVV10 structure": [5.97, 5.97, 7.23], "PBEsol": [5.97, 5.97, 7.24], "LDA": [6.05, 6.05, 7.31]}, "normal to the film": {"static_permittivity's_numerical_range": {"r²SCAN+rVV10": [76.3, 83.1], "PBEsol": [103, 140], "LDA": [68.3, 72.6]}, "permittivity_between_fields_of_±1_MV_per_cm": {"r²SCAN+rVV10": 75.9, "PBEsol": 93.0, "LDA": 68.7}, "polarisation_gained_in_each_field_uC_per_cm2": {"r²SCAN+rVV10": [6.63, 6.63], "PBEsol": [8.15, 8.15], "LDA": [5.99, 5.99]}, "energy_stored_in_each_field_J_per_cm3": {"r²SCAN+rVV10": [3.23, 3.23], "PBEsol": [3.76, 3.76], "LDA": [2.96, 2.96]}}, "soft_mode_along_a_b_c_per_cm": {"r²SCAN+rVV10": [165, 165, 124], "PBEsol": [35, 35, 115], "LDA": [170, 170, 116]}, "its_share_of_the_ions'_permittivity": {"r²SCAN+rVV10": [0.35, 0.35, 0.23], "PBEsol": [0.21, 0.21, 0.29], "LDA": [0.28, 0.28, 0.31]}, "the_cell's_lowest_and_highest_optical_vibration_per_cm": {"PBEsol": [35, 843]}, "gap_eV": {"r²SCAN+rVV10": 2.53, "PBEsol": 2.13, "LDA": 2.08, "HSE06": 3.7, "dielectric-dependent hybrid": 3.59}, "dielectric-dependent_hybrid's_share_of_exact_exchange": 0.157, "space_group": {"r²SCAN+rVV10": "Cm, with a polar distortion", "PBEsol": "Cm, with a polar distortion", "LDA": "Cm, with a polar distortion"}, "a_b_c_A": {"r²SCAN+rVV10": [4.736, 4.736, 2.781], "PBEsol": [4.74, 4.74, 2.773], "LDA": [4.706, 4.706, 2.758]}, "angles_deg": {"r²SCAN+rVV10": [90.0, 90.0, 93.1], "PBEsol": [90.0, 90.0, 92.8], "LDA": [90.0, 90.0, 93.0]}, "volume_per_formula_unit_A3": {"r²SCAN+rVV10": 31.14, "PBEsol": 31.11, "LDA": 30.5}, "mean_polar_shift_of_Ti_along_a_b_c_A": {"r²SCAN+rVV10": [0.002, -0.002, -0.02], "PBEsol": [0.002, -0.002, -0.023], "LDA": [0.003, -0.003, -0.021]}, "polarisation_of_the_ions'_shifts_by_formal_charges_uC_per_cm2": {"r²SCAN+rVV10": 3.0, "PBEsol": 3.7, "LDA": 3.5}, "as_a_film": {"normal_along_a_b_c": [0.71, 0.71, 0.0], "electrode's_a_c_A": {"r²SCAN+rVV10": [4.848, 2.781], "PBEsol": [4.846, 2.773], "LDA": [4.814, 2.758]}, "strain_of_a_c_that_sets_the_plane_percent": {"r²SCAN+rVV10": [5.84, -5.96], "PBEsol": [5.52, -5.96], "LDA": [5.79, -5.83]}, "mean_stress_in_the_plane_GPa": {"r²SCAN+rVV10": -9.1, "PBEsol": -9.3, "LDA": -7.8}, "energy_over_the_stress-free_cell_meV_per_formula_unit": {"r²SCAN+rVV10": 188.7, "PBEsol": 170.5, "LDA": 180.8}}, "what_explains_them_in_r²SCAN+rVV10": {"by_element": {"Ti": {"mean_bond_A": 1.921, "shortest_bond_A": 1.813, "coordination": 5.5, "largest_shift_A": 0.26, "mean_PBEsol_born_charge_along_a_b_c_e": [5.42, 5.42, 6.84]}, "Al": {"mean_bond_A": 1.864, "shortest_bond_A": 1.851, "coordination": 5.1, "largest_shift_A": 0.22, "mean_PBEsol_born_charge_along_a_b_c_e": [3.37, 3.37, 4.09]}, "Ta": {"mean_bond_A": 1.962, "shortest_bond_A": 1.881, "coordination": 5.8, "largest_shift_A": 0.16, "mean_PBEsol_born_charge_along_a_b_c_e": [6.37, 6.37, 8.42]}, "O": {"largest_shift_A": 0.06, "mean_PBEsol_born_charge_along_a_b_c_e": [-2.64, -2.64, -3.35]}}, "framework's_bonds": {"ideal": 48, "lost": 0, "new": 0}, "valence_edge": {"over_the_mean_potential_at_the_oxygen_cores_eV": 122.58, "elements'_shares": {"O": 0.95, "Ti": 0.05}}, "conduction_edge": {"over_the_mean_potential_at_the_oxygen_cores_eV": 125.11, "elements'_shares": {"Ti": 0.79, "O": 0.11, "Ta": 0.1}}}, "changes": {"from": "rutile TiO₂ with 1 Al for Ti and 1 Ta for Ti in 8 formula units, in the lowest arrangement found, as a (110) film at 0% biaxial strain", "1000 over the static permittivity normal to the film": {"r²SCAN+rVV10": 5.6, "PBEsol": 1.7, "LDA": 7.2, "methods_agree_on_the_sign": "yes"}, "1000 over the mean static permittivity": {"r²SCAN+rVV10": 7.3, "PBEsol": 4.8, "LDA": 7.2, "methods_agree_on_the_sign": "yes"}, "the permittivity between fields of ±1 MV/cm normal to the film": {"r²SCAN+rVV10": -127.1, "PBEsol": -66.0, "LDA": -118.3, "methods_agree_on_the_sign": "yes"}, "the gap, in eV": {"r²SCAN+rVV10": 0.18, "PBEsol": 0.14, "LDA": 0.14, "HSE06": 0.14, "dielectric-dependent hybrid": 0.26, "methods_agree_on_the_sign": "yes"}}, "r²SCAN+rVV10_structure": {"cell_A": [[4.608, 4.608, 0.001], [4.861, -4.861, 0.0], [-4.733, 0.127, -5.562]], "fractional_positions": {"Ti": "0.3739 0.9114 0.7478; 0.8829 0.3482 0.7658; 0.2483 0.2712 0.4965; 0.6265 0.1023 0.2530; 0.0073 0.9971 0.0145; 0.4945 0.5028 0.9890", "Al": "0.1242 0.6554 0.2484", "Ta": "0.7494 0.7259 0.4989", "O": "0.3742 0.1834 0.7484; 0.3758 0.5710 0.7515; 0.0524 0.7477 0.4905; 0.4381 0.7477 0.4905; 0.1220 0.3116 0.2440; 0.1272 0.9335 0.2544; 0.1987 0.5070 0.0084; 0.8749 0.0657 0.7497; 0.8782 0.6772 0.7564; 0.5562 0.2501 0.5020; 0.9459 0.2501 0.5020; 0.6198 0.4198 0.2395; 0.3020 0.9966 0.9949; 0.6929 0.9966 0.9949; 0.6252 0.8207 0.2504; 0.8097 0.5070 0.0084"}}, "notes_on_the_results": {"doubts": ["The dopants have one of several orientations to the film, the same at every strain. In the stress-free cell, PBEsol's permittivity is 145 normal to this plane, and 105 to 145 over the planes that are equivalent without dopants or distortions.", "In r²SCAN+rVV10, PBEsol and the LDA the cell is polar, so its permittivity may be a frozen ferroelectric's, and far from that at room temperature."]}, "run_times": ["a search with the learned potential PET-MAD, 3 runs (12 to 24 atoms): 35 to 193 s each on 16 vCPUs (AMD EPYC).", "PBEsol relaxation in VASP, 9 runs (12 to 24 atoms): 153 to 522 s each on 16 vCPUs (AMD EPYC, Intel Xeon).", "PBEsol forces on displaced atoms in VASP, 16 runs (24 atoms): 637 to 1,168 s each on 16 vCPUs (AMD EPYC, Intel Xeon).", "r²SCAN+rVV10 relaxation in VASP, 3 runs (12 to 24 atoms): 631 to 976 s each on 16 vCPUs (AMD EPYC, Intel Xeon).", "PBEsol permittivity and Born charges by perturbation theory in VASP, 3 runs (24 atoms): 750 to 1,003 s each on 16 vCPUs (AMD EPYC, Intel Xeon).", "r²SCAN+rVV10 forces on displaced atoms in VASP, 9 runs (24 atoms): 724 to 1,096 s each on 16 vCPUs (AMD EPYC, Intel Xeon).", "r²SCAN+rVV10 relaxation under constant forces in VASP, 2 runs (24 atoms): 959 to 1,371 s each on 16 vCPUs (AMD EPYC).", "r²SCAN+rVV10 levels on a fine mesh in VASP (24 atoms): 568 s on 16 vCPUs (AMD EPYC).", "PBEsol relaxation under constant forces in VASP (24 atoms): 320 s on 16 vCPUs (Intel Xeon).", "PBEsol levels on a fine mesh in VASP, 3 runs (24 atoms): 244 to 370 s each on 16 vCPUs (AMD EPYC).", "LDA relaxation in VASP, 3 runs (12 to 24 atoms): 224 to 485 s each on 16 vCPUs (AMD EPYC).", "LDA forces on displaced atoms in VASP, 6 runs (24 atoms): 134 to 628 s each on 16 vCPUs (AMD EPYC, Intel Xeon).", "LDA permittivity and Born charges by perturbation theory in VASP (24 atoms): 973 s on 16 vCPUs (Intel Xeon).", "LDA relaxation under constant forces in VASP (24 atoms): 342 s on 16 vCPUs (AMD EPYC).", "LDA levels on a fine mesh in VASP (24 atoms): 373 s on 16 vCPUs (AMD EPYC).", "HSE06 single point in VASP, 2 runs (24 atoms): 856 to 2,044 s each on 32 vCPUs (AMD EPYC).", "dielectric-dependent hybrid single point in VASP (24 atoms): 957 s on 32 vCPUs (AMD EPYC)."]}